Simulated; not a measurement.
{"formula": "V2W3Mo2", "space_group": "C2/m", "property": "electric field gradients and quadrupole couplings", "method": {"name": "r²SCAN", "program": "dft", "known_error": "In our tests on 74 crystals, 83 quadrupole couplings of various elements lay typically 10% from the measured ones, and within 25% four times in five, though small ones can be far off."}, "notes": ["The gradients are for atoms at rest. Vzz is the tensor's principal value of largest size. A coupling is the size of eQVzz/h, for the isotope's tabulated quadrupole moment Q (Stone, IAEA, INDC(NDS)-0833, 2021). A site's number counts its element's sites in the structure's order.", "Spin–orbit coupling is left out, which can move the gradients at and beside W. In our tests it moved some heavy elements' by next to nothing, and Bi's in Bi₂Se₃ by over half.", "We haven't compared a gradient at W1 and W2 with measurement, so the known error doesn't cover it."], "caution": "Some of these results are doubtful; see the notes after them.", "structure": {"cell": {"a": 9.306, "b": 4.411, "c": 5.156, "beta": 95.67}, "sites": [["V", "4i", 0.2857, 0, 0.1385], ["W", "2a", 0, 0, 0], ["W", "4i", 0.1455, 0, 0.5729], ["Mo", "4i", 0.4281, 0, 0.7153]], "relaxed_in": "r²SCAN", "starting_structure": "a calculated one from the Alexandria database"}, "values": {"sites": {"V": {"Vzz_1e21_V_per_m2": -0.2, "asymmetry": 0.56, "Vzz_axis": "at 23° to its shortest bond (to Mo)", "isotope": "51V", "quadrupole_coupling_size_MHz": 0.25, "highest_NQR_line_MHz": 0.052}, "W1": {"Vzz_1e21_V_per_m2": -4.92, "asymmetry": 0.74}, "W2": {"Vzz_1e21_V_per_m2": -1.95, "asymmetry": 0.66}, "Mo": {"Vzz_1e21_V_per_m2": 1.72, "asymmetry": 0.98, "isotope": "95Mo", "quadrupole_coupling_size_MHz": 0.915, "highest_NQR_line_MHz": 0.243}}}, "ground_state": {"method": "r²SCAN", "program": "dft", "energy_above_hull_meV_per_atom": 15, "magnetic_order": "none"}, "notes_on_the_results": {"notes": ["At V, a coarser mesh of k-points changes the gradient by 12%.", "By Löwdin's projections, V's d orbitals hold 3.91 electrons, and dxy + dx²−y² − (dxz + dyz)/2 − dz² is −0.01, with z along the axis of Vzz. These counts move charge from anions to cations, so they compare only between sites with like neighbours, and to about 0.03 electron. A positive imbalance makes Vzz more positive, but uneven p orbitals, which aren't counted, often outweigh it.", "At W1, W2 and Mo, a coarser mesh of k-points may change the gradient by up to a quarter, or by 0.04 × 10²¹ V/m² where it is small.", "Where the asymmetry is near 1, Vzz's sign and axis say little."]}, "run_times": {"this_property": ["r²SCAN single point with electric field gradients, 2 runs (7 atoms): 21 s (1,890 k-points) and 36 s (3,888 k-points) on 16 vCPUs (AMD EPYC).", "r²SCAN single point (7 atoms, 972 k-points): 13 s on 16 vCPUs (AMD EPYC).", "Together these used 19 vCPU-minutes."]}}